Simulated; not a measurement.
{"title": "AsH₂C(CH₃)₃(g) → AsHC(CH₃)₃* + H*, at two top atoms that face each other across a trough (bare Si and bare Si) on otherwise H-covered Si(110)", "sort": "dissociative adsorption", "process": "epitaxy on Si from the vapour, or its doping, pretreatment or contamination", "equation": "AsH₂C(CH₃)₃(g) → AsHC(CH₃)₃* + H*", "surface": "H-covered Si(110): unreconstructed. Each dangling bond bears H, except at the reacting site. The site is two top atoms that face each other across a trough (Si and Si), which are bare. What it costs to uncover a site isn't counted. In the equation, * marks a group on the surface.", "molecules": ["tert-butylarsine"], "series": [{"series": "dissociative adsorption, as the site changes (reaction: AsH₂C(CH₃)₃(g) → AsHC(CH₃)₃* + H*; crystal: Si; face: (110); cover of the other sites: H)", "what_changes": "the site", "here": "at two top atoms that face each other across a trough (bare Si and bare Si)"}, {"series": "dissociative adsorption, as the reaction changes (crystal: Si; face: (110); cover of the other sites: H; at two top atoms that face each other across a trough (bare Si and bare Si))", "what_changes": "the reaction", "here": "AsH₂C(CH₃)₃(g) → AsHC(CH₃)₃* + H*"}], "method": {"slab": "The slab has 5 atomic layers, and was built at the bulk's r²SCAN+rVV10 lattice constants. Its lowest layer is held, as is the underside's ending of H. The top's reconstruction and cover were chosen, and weren't tested against others. For this record DFT relaxed all but the 24 held atoms of the slab's 82 (Si₆₀H₂₂), in a periodic cell of 11.53 by 10.87 Å at 90° (1.25 nm²) that is 30 Å high.", "dft": "Plane-wave PAW DFT in our DFT code, with a cutoff of 510 eV (around which the plane waves fade out), a 2×2 mesh of k-points shifted from Γ by 0.5 and 0.5 of a step, Gaussian smearing of 0.02 eV and a dipole correction. Each gas is one molecule in a box, at the same cutoff. Structures were converged on r²SCAN+rVV10's own forces, to 0.03 eV/Å unless a doubt says otherwise, by our optimiser, in which a learned potential only chooses the next point. Each energy is then a single point with a search for lower electronic states, magnetic ones included. The values in HSE06-D3(BJ), rev-vdW-DF2 and RPBE are such single points on r²SCAN+rVV10's structures, and not those methods' own minima or saddles. RPBE has no dispersion term, so can put a state that dispersion binds, as it does a large adsorbed molecule, far too high.", "search": "Paths were searched with the potential PET-MAD (PET-MAD-S 1.6, learned from r²SCAN without spin), with D3(BJ) added. From 2 choices of reacting atoms it relaxed 112 poses with the bonds half made, tried to climb from 18 of them to saddles, and drove the bonds from 10 other starts, and found 9 paths, repeats included. 3 of the lowest paths were then tried in DFT. The record gives one that runs downhill from the gas if there is one, and otherwise the lowest, preferring those without side reactions. Each saddle has a negative curvature in DFT, and was followed down on both sides. A lower path, or another reaction altogether, may exist. Any barrier between the gas and the path's start wasn't searched for in DFT."}, "known_errors": ["This sort of step missed our check against measurements. Against 3 measured activation energies of hydrides' and HCl's sticking on Si(001) and Ge(001), with zero-point terms added and the lowest of our mechanisms for each, r²SCAN+rVV10 was off by 0.33 eV on average (98% of their mean size), and too low in each. On the same structures the error was 0.26 eV (77%) in HSE06-D3(BJ), 0.21 eV (62%) in rev-vdW-DF2, 0.19 eV (57%) in RPBE. An apparent activation energy of sticking is only a rough measure of the saddle's energy from the gas.", "In 94 random steps of this kind, a second search with two to four times the tries found a path more than 0.1 eV lower, or one with no barrier, in 6, where barriers averaged 1.0 eV. Six slower ones hadn't ended, and neither search can find a mechanism that wasn't among its routes.", "On our structures, mostly of non-metals, VASP's single points repeated 133 of r²SCAN+rVV10's barriers to 0.008 eV on average (1% of their mean size), and 159 reaction energies to 0.012 eV (1%). A finer k-mesh moved such values by under 0.01 eV on average (under 1%), and by 0.17 eV at most.", "Energies are electronic ones, extrapolated to no smearing, with no zero-point, thermal or entropy terms and no spin–orbit coupling. They hold for this slab and coverage, and the slab's size wasn't varied for this case."], "reacting_bonds": {"site_and_mechanism": "AsHC(CH₃)₃ goes to a surface Si atom and H to the other", "bonds_to_form": ["As83–Si5", "H97–Si8"], "bonds_to_break": ["As83–H97"]}, "outcome": "One saddle was found on the path.", "values": [{"quantity": "barrier", "definition": "The energy of the saddle less that of the path's start.", "eV": null}, {"quantity": "saddle's energy from the gas", "definition": "The energy of the saddle less that of the reactants apart. It's negative where the saddle lies below the gas's level.", "eV": null}, {"quantity": "reverse barrier", "definition": "The energy of the saddle less that of the path's end.", "eV": null}, {"quantity": "adsorption energy", "definition": "The energy of intermediate 1 less that of the reactants apart. It's negative where the gas binds. In that state Si5–As83 formed already, though none of the step's bonds has parted. But that state lies past the path's highest saddle, so it isn't the one in which the gas first binds. Only places near the reacting sites were searched.", "eV": {"r²SCAN+rVV10": -1.12, "HSE06-D3(BJ)": -1.42, "rev-vdW-DF2": -1.17, "RPBE": -0.31}, "agreement": "The slab's 3 methods with dispersion agree on the sign, and span 0.30 eV, or 27% of r²SCAN+rVV10's value. RPBE, without dispersion, has the same sign as r²SCAN+rVV10."}, {"quantity": "reaction energy", "definition": "The energy of the path's end less that of the reactants apart. It's negative where the step releases energy. The product is the minimum in which this path ends, and may not be the lowest.", "eV": {"r²SCAN+rVV10": -2.64, "HSE06-D3(BJ)": -2.85, "rev-vdW-DF2": -2.63, "RPBE": -1.76}, "agreement": "The slab's 3 methods with dispersion agree on the sign, and span 0.22 eV, or 8% of r²SCAN+rVV10's value. RPBE, without dispersion, has the same sign as r²SCAN+rVV10."}, {"quantity": "reaction energy to the lowest product found", "definition": "The same equation's energy, to the lowest product of a separate search over sites and conformers, which a learned potential proposed and DFT relaxed. No path to that product was calculated. This case's series take this value. Its route or site, before it relaxed: AsHC(CH₃)₃ goes to a surface Si atom and H to the other. In it Si5 is bonded to H97, Si3, Si2 and Si17; Si8 is bonded to Si10, Si11, Si20 and As83; As83 is bonded to H98, C84 and Si8; H97 is bonded to Si5.", "eV": {"r²SCAN+rVV10": -2.71, "HSE06-D3(BJ)": -2.92, "rev-vdW-DF2": -2.7, "RPBE": -1.81}, "agreement": "The slab's 3 methods with dispersion agree on the sign, and span 0.22 eV, or 8% of r²SCAN+rVV10's value. RPBE, without dispersion, has the same sign as r²SCAN+rVV10."}], "notes": ["As83–H97 parted between intermediate 1 and the path's end, along a rough scan that rose by 0.02 eV at most and stayed below the highest saddle.", "Where two minima follow each other on the path, the saddle between them wasn't located. They can differ in conformation or in bonding.", "In the potential, 7 of the 9 paths that were found reached the product with no saddle.", "No rate is given, since the barrier or the vibrations that were calculated don't support one.", "HSE06-D3(BJ)'s values are less sure, since the program warned of the saddle (dispersion reference change)."], "states": {"about": "All of these are r²SCAN+rVV10's, unless a key names another method. An atom's number is its place in the cell, and a bonded neighbour is any atom within about 1.3 times the sum of the covalent radii, which at a saddle can be a mere contact. Energies count from the surface before the step, with any arriving gas far away. An imaginary wavenumber is from DFT's curvature along a direction that the optimiser's model gave, so its size is a lower limit. Stiff vibrations are the harmonic ones above 1300 cm⁻¹, of the atoms around the reacting bonds alone. Bader's charges are left out where their basins were doubtful, and on a slab with covalent bonds between like atoms, where their signs can mislead. Löwdin's are on another scale, and are too positive by the electrons that their orbitals miss, as their mean shows. Atoms' moments are Hirshfeld's. A slab's gap and edges are those of the whole thin slab at its k-points, surface states and underside included, so they aren't the material's own. Those points omit Γ, so they can overstate even the slab's gap, and serve only to compare states. Where a molecule has no bound empty level, its LUMO is a state of its box. The dipole is the whole cell's, and is positive where its positive end is on top.", "in_order": [{"state": "the surface before the step", "is": "a minimum", "stiff_vibrations_per_cm": [2148, 2149, 2152, 2157], "bonded_neighbours_Å": {"Si5": "Si2 2.33, Si17 2.33, Si3 2.33", "Si8": "Si11 2.33, Si20 2.33, Si10 2.33"}, "loewdin_charges_e": {"Si5": 0.02, "Si8": 0.02, "mean of all atoms": 0.04}, "moments_muB": {"cell": 0.0, "Si8": 0.57, "Si5": -0.57}, "gap_eV": {"r²SCAN+rVV10": 1.21, "HSE06-D3(BJ)": 1.55}, "band_edges_from_the_vacuum_eV": {"r²SCAN+rVV10": {"highest_filled": -5.09, "lowest_empty": -3.88}, "HSE06-D3(BJ)": {"highest_filled": -5.27, "lowest_empty": -3.73}}, "dipole_e_Å": -0.02}, {"state": "the arriving gas", "is": "a molecule of AsC₄H₁₁", "lengths_Å": {"As83–H97": 1.52}, "stiff_vibrations_per_cm": [2159, 2173], "bonded_neighbours_Å": {"As83": "H98 1.52, H97 1.52, C84 2.01", "H97": "As83 1.52"}, "loewdin_charges_e": {"As83": 0.2, "H97": 0.0, "mean of all atoms": 0.03}, "homo_lumo_gap_eV": {"r²SCAN+rVV10": 5.76, "HSE06-D3(BJ)": 5.99}}, {"state": "the path's start", "is": "a minimum", "energy_eV": -0.95, "lengths_Å": {"As83–Si5": 4.27, "H97–Si8": 3.23, "As83–H97": 1.5}, "stiff_vibrations_per_cm": [2098, 2108, 2133, 2136, 2213, 2240], "bonded_neighbours_Å": {"Si5": "Si17 2.34, Si2 2.36, Si3 2.36", "Si8": "Si11 2.34, Si20 2.34, Si10 2.35, As83 2.45", "As83": "H97 1.50, H98 1.51, C84 2.03, Si8 2.45", "H97": "As83 1.50"}, "loewdin_charges_e": {"Si5": -0.3, "Si8": 0.13, "As83": 0.48, "H97": 0.03, "mean of all atoms": 0.04}, "gap_eV": {"r²SCAN+rVV10": 1.3, "HSE06-D3(BJ)": 1.73}, "dipole_e_Å": 0.75, "other_bonds_since_the_reactants": "Si8–As83 formed"}, {"state": "the saddle", "is": "a saddle", "energy_eV": -0.69, "lengths_Å": {"As83–Si5": 2.83, "H97–Si8": 3.17, "As83–H97": 1.51}, "angles_deg": {"H97–As83–Si5": 117, "As83–H97–Si8": 62}, "imaginary_wavenumber_per_cm": 45, "stiff_vibrations_per_cm": [2043, 2126, 2134, 2136, 2148, 2166], "bonded_neighbours_Å": {"Si5": "Si17 2.33, Si2 2.35, Si3 2.37, As83 2.83", "Si8": "Si20 2.32, Si11 2.34, Si10 2.38, As83 2.80", "As83": "H97 1.51, H98 1.53, C84 2.07, Si8 2.80, Si5 2.83", "H97": "As83 1.51"}, "loewdin_charges_e": {"Si5": 0.0, "Si8": -0.07, "As83": 0.43, "H97": 0.01, "mean of all atoms": 0.04}, "gap_eV": {"r²SCAN+rVV10": 0.96, "HSE06-D3(BJ)": 1.27}, "dipole_e_Å": 0.34}, {"state": "intermediate 1", "is": "a minimum", "energy_eV": -1.12, "lengths_Å": {"As83–Si5": 2.42, "H97–Si8": 3.25, "As83–H97": 1.5}, "stiff_vibrations_per_cm": [2097, 2112, 2139, 2148, 2259, 2286], "bonded_neighbours_Å": {"Si5": "Si2 2.35, Si3 2.35, Si17 2.36, As83 2.42", "Si8": "Si20 2.35, Si11 2.36, Si10 2.36", "As83": "H98 1.50, H97 1.50, C84 2.00, Si5 2.42", "H97": "As83 1.50"}, "loewdin_charges_e": {"Si5": 0.09, "Si8": -0.3, "As83": 0.54, "H97": 0.06, "mean of all atoms": 0.04}, "gap_eV": {"r²SCAN+rVV10": 1.55, "HSE06-D3(BJ)": 1.95}, "dipole_e_Å": 0.76}, {"state": "the path's end", "is": "a minimum", "energy_eV": -2.64, "lengths_Å": {"As83–Si5": 2.4, "H97–Si8": 1.49, "As83–H97": 2.79}, "stiff_vibrations_per_cm": [2138, 2143, 2146, 2147, 2153, 2174], "bonded_neighbours_Å": {"Si5": "Si2 2.35, Si3 2.35, Si17 2.38, As83 2.40", "Si8": "H97 1.49, Si10 2.34, Si11 2.35, Si20 2.35", "As83": "H98 1.52, C84 2.03, Si5 2.40", "H97": "Si8 1.49"}, "loewdin_charges_e": {"Si5": 0.07, "Si8": 0.14, "As83": 0.13, "H97": -0.05, "mean of all atoms": 0.04}, "gap_eV": {"r²SCAN+rVV10": 2.05, "HSE06-D3(BJ)": 2.49}, "dipole_e_Å": 0.21}]}, "structures": {"about": "Positions in Å of the reacting groups and the atoms that hold them, with the vacuum along +z. The slab is periodic in its plane, so two bonded atoms may be printed a cell apart. The minima and saddles are r²SCAN+rVV10's.", "the path's start": "Si2 3.95 1.45 14.87; Si3 7.58 1.45 14.89; Si5 5.76 2.93 15.14; Si8 3.86 6.87 14.73; Si10 1.90 8.17 14.83; Si11 5.81 8.16 14.86; Si17 5.79 3.99 13.04; Si20 3.87 5.35 12.94; As83 3.57 6.08 17.03; C84 4.40 5.02 18.54; C85 5.91 5.14 18.45; H86 6.35 4.64 19.31; H87 6.28 4.66 17.55; H88 6.23 6.19 18.47; C89 3.85 5.68 19.80; H90 4.21 5.12 20.67; H91 4.19 6.71 19.91; H92 2.76 5.67 19.84; C93 3.93 3.57 18.44; H94 4.37 3.02 19.28; H95 2.85 3.49 18.50; H96 4.28 3.11 17.52; H97 2.11 5.78 17.21; H98 3.60 7.44 17.68", "the saddle": "Si2 3.82 1.41 14.87; Si3 7.61 1.49 14.92; Si5 5.67 2.85 14.90; Si8 3.94 6.59 14.92; Si10 2.03 8.00 14.93; Si11 5.75 8.08 14.87; Si17 5.75 4.10 12.93; Si20 3.84 5.44 12.91; As83 4.91 4.77 16.83; C84 5.75 3.71 18.39; C85 7.25 3.79 18.24; H86 7.75 3.20 19.02; H87 7.59 3.39 17.28; H88 7.61 4.82 18.33; C89 5.27 4.39 19.66; H90 5.72 3.90 20.53; H91 5.56 5.44 19.68; H92 4.18 4.33 19.76; C93 5.26 2.27 18.32; H94 5.65 1.71 19.17; H95 4.17 2.21 18.35; H96 5.61 1.77 17.42; H97 3.51 4.65 17.40; H98 5.40 6.07 17.47", "the path's end": "Si2 3.84 1.32 14.85; Si3 7.70 1.35 14.87; Si5 5.76 2.66 14.99; Si8 3.83 6.84 14.87; Si10 1.91 8.17 14.86; Si11 5.77 8.16 14.88; Si17 5.76 4.06 13.06; Si20 3.85 5.44 12.99; As83 5.27 3.80 17.04; C84 6.12 2.70 18.52; C85 7.64 2.69 18.45; H86 8.05 2.14 19.30; H87 8.01 2.21 17.54; H88 8.05 3.71 18.48; C89 5.67 3.40 19.80; H90 6.07 2.86 20.66; H91 6.03 4.43 19.84; H92 4.58 3.41 19.89; C93 5.57 1.28 18.47; H94 5.92 0.72 19.34; H95 4.48 1.27 18.49; H96 5.89 0.75 17.57; H97 3.80 5.98 16.10; H98 6.38 4.82 16.96"}, "run_times": ["relaxations with the learned potential PET-MAD and D3(BJ) (82 atoms): 25 s on 8 vCPUs (AMD EPYC).", "r²SCAN+rVV10 relaxation in our DFT code, with the learned potential PET-MAD choosing the steps, 10 runs (82 to 98 atoms): 34 to 270 s each on 16 vCPUs (AMD EPYC, Intel Xeon).", "r²SCAN+rVV10 single point in our DFT code, with a search for lower electronic states, 14 runs (82 to 98 atoms): 89 to 284 s each on 16 vCPUs (AMD EPYC, AMD EPYC 9755, Intel Xeon).", "search for the step's paths with the learned potential PET-MAD and D3(BJ) (98 atoms): 2,447 s on 16 vCPUs (AMD EPYC).", "r²SCAN+rVV10 relaxation of a molecule in our DFT code, with the learned potential PET-MAD choosing the steps (16 atoms): 36 s on 8 vCPUs (AMD EPYC).", "r²SCAN+rVV10 single point of a molecule in our DFT code, with a search for lower electronic states (16 atoms): 24 s on 8 vCPUs (AMD EPYC).", "r²SCAN+rVV10 search for saddles and their ends in our DFT code, with the learned potential PET-MAD choosing the steps (98 atoms): 4,489 s on 16 vCPUs (AMD EPYC).", "search for the lowest product with the learned potential PET-MAD and D3(BJ) (98 atoms): 294 s on 16 vCPUs (AMD EPYC).", "rev-vdW-DF2 single point in our DFT code, with a search for lower electronic states, 2 runs (82 to 98 atoms): 67 to 90 s each on 16 vCPUs (AMD EPYC, AMD EPYC 9755).", "RPBE single point in our DFT code, with a search for lower electronic states, 2 runs (82 to 98 atoms): 38 to 77 s each on 16 vCPUs (AMD EPYC).", "HSE06-D3(BJ) single point in our DFT code, with a search for lower electronic states (98 atoms): 20 s on one H100.", "ωB97M-V single point in our DFT code, with a search for lower electronic states (98 atoms): 54 s on one H100.", "rev-vdW-DF2 single point of a molecule in our DFT code, with a search for lower electronic states (16 atoms): 18 s on 8 vCPUs (AMD EPYC).", "RPBE single point of a molecule in our DFT code, with a search for lower electronic states (16 atoms): 15 s on 8 vCPUs (AMD EPYC).", "HSE06-D3(BJ) single point of a molecule in our DFT code, with a search for lower electronic states (16 atoms): 27 s on 8 vCPUs (AMD EPYC).", "HSE06-D3(BJ) single point in our DFT code, with a search for lower electronic states (82 atoms): 12 s on one H200.", "rev-vdW-DF2 single points on 4 structures in our DFT code, with a search for lower electronic states (98 atoms): 273 s on 16 vCPUs (AMD EPYC).", "RPBE single points on 4 structures in our DFT code, with a search for lower electronic states (98 atoms): 184 s on 16 vCPUs (AMD EPYC).", "HSE06-D3(BJ) single points on 4 structures in our DFT code, with a search for lower electronic states (98 atoms): 66 s on one H200.", "r²SCAN+rVV10 force constants by finite differences in our DFT code, 5 runs (82 to 98 atoms): 764 to 1,678 s each on 16 vCPUs (AMD EPYC).", "r²SCAN+rVV10 force constants by finite differences in our DFT code (16 atoms): 74 s on 8 vCPUs (AMD EPYC)."]}